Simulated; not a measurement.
{"formula": "In2GeSe", "space_group": "I-42d", "property": "point defect", "of": {"defect": "In vacancy"}, "method": {"name": "HSE06 supercell at one k-point, with the atoms held where r²SCAN+rVV10 left them after a search in PBEsol, and corrected for its size", "program": "VASP 6.6.1, with our DFT code for the band gap and the permittivities, our DFT code for the step to the valence-band top, and pydefect 0.10.1 for the correction", "known_error": "This sort of defect wasn't checked systematically, but donors' levels deeper than 0.1 eV were 0.3 eV from measured ones on average, and anion vacancies' 0.5 eV. Any check of this hybrid's levels against measurement, here or in the notes, used r²SCAN's step from the supercell's highest filled level to the valence-band top. None was repeated with the hybrid's own step, which is used here. That step is calculated in our DFT code, and is taken to be the same in VASP."}, "notes": ["At a charge of −1 or above, the vacancy's holes can bond the anions around it in many ways. So further starting structures brought those anions together, or moved one towards the empty site. The most promising new structures, if any, were also relaxed in r²SCAN+rVV10, and count where it finds them clearly lower. A still lower one isn't ruled out."], "caution": "Some of these results are doubtful; see the notes after them.", "structure": {"cell": {"a": 6.122, "c": 12.458}, "sites": [["In", "8d", 0.2283, 0.25, 0.125], ["Ge", "4a", 0, 0, 0], ["Se", "4b", 0, 0, 0.5]], "relaxed_in": "r²SCAN+rVV10", "starting_structure": "a calculated one from the Alexandria database"}, "values": {"host_band_gap_eV": 0.49, "stable_charges": [1, -1], "further_charges_may_be_stable": true, "transition_levels": [{"charges": "+1/-1", "above_valence_band_eV": 0.48, "below_conduction_band_eV": 0.01}]}, "ground_state": {"method": "r²SCAN+rVV10", "program": "our DFT code", "energy_above_hull_meV_per_atom": 15, "magnetic_order": "none"}, "notes_on_the_results": {"notes": ["Charges from +1 to −3 were calculated, in a supercell of 48 atoms whose images lie 11.5 Å apart. There, at one mean-value k-point, away from Γ, VASP relaxed 25 defect structures with PBEsol, and then, with r²SCAN+rVV10, the best at each charge that the defect held. A relaxation stops, often at its first step in the second functional, once it is predicted to gain under 4 meV more in the first or 8 meV in the second, and that gain is counted. One that runs out of steps may have up to 50 meV left. The size correction (after Kumagai and Oba) uses a static permittivity of 15.5 to 17.1 by axis, from our DFT code's perturbation theory with r²SCAN. That functional gives this crystal a direct gap of only 0.24 eV, so the permittivity is a rough one, from a coarse k-mesh that avoids the points of high symmetry.", "VASP then ran HSE06 on four of the defect's structures and on the perfect cell, with the atoms held. Those are the states that were stable in r²SCAN or might become so, and the hybrid hasn't tested any other charge. The valence-band top is the perfect cell's highest level, moved by HSE06's own step from its k-point to the true top, and the gap of 0.5 eV is HSE06's by our DFT code. The step from the perfect cell's highest filled level to the valence-band top is 0.14 eV, by two HSE06 runs in our DFT code on r²SCAN+rVV10's structures: the perfect supercell at its one k-point, and the crystal's own cell on a k-mesh. Having only one k-point shifts that level, usually downwards through the exact exchange, and counting the step from it cancels that error.", "A hybrid can put a charge's structures and spins in another order than r²SCAN+rVV10 does, and tends to favour bonds between anions. So any other one that r²SCAN+rVV10 had relaxed was to be repeated too, if by r²SCAN+rVV10's differences of energy it would come within 0.2 eV of being stable in HSE06, within 0.5 eV at a charge that HSE06 hadn't yet run, or within 0.8 eV where it has more such bonds than r²SCAN+rVV10's choice. That added two runs, at a charge of −1, but none of them changes the stable states.", "As the Fermi level rises through the gap, the defect's charge goes from +1 to −1. (+1/−1) lies 0.48 eV above the valence-band top and 0.01 eV below the conduction-band bottom. It takes more than one electron at once, but there the charge 0 lies 0.01 eV higher by a hydrogen-like estimate, so near that a negative U isn't shown.", "At a charge of −1, its 2 nearest Ge (at first 2.59 Å away) move about 0.65 Å inwards, and its 2 nearest Se (at first 2.74 Å away) move about 0.1 Å inwards, and two Ge have formed a bond of 2.73 Å. At a charge of +1, one Ge atom nearby moves 2.4 Å, into the empty site, and then has 1 Ge at 2.55 Å and 2 Se at 2.60 Å.", "At a charge of +1 it has in effect become Ge on In's site beside a vacancy of Ge. No barrier to that change was calculated, so a plain vacancy may persist, with other levels. Only the nearest neighbours are listed, so longer bonds may be left out.", "The study in r²SCAN has these doubts, which the hybrid hasn't tested. With the Fermi level at the valence-band top, Ge on In's site and a distant vacancy of Ge together may cost less, so there this vacancy may turn into such a pair.", "The level (+1/−1) lies so near the conduction-band bottom that the charge −1 may not be stable.", "The remaining notes are on the crystal's structure and ground state.", "In r²SCAN+rVV10, a gap as narrow as this crystal's is often half the real one, or less."]}, "run_times": {"this_property": ["Our DFT code, r²SCAN single point, 2 runs (8 atoms): 6 s (36 k-points) and 12 s (200 k-points) on 4 vCPUs (AMD EPYC).", "Our DFT code, r²SCAN single point with band energies, 4 runs (8 atoms): from 7 s (75 k-points, bands at 4 k-points) to 19 s (5×5×5 k-mesh, bands at 70 k-points) on 4 vCPUs, summing to 47 s.", "Our DFT code, HSE06 single point with band energies, 2 runs (8 atoms, 75 k-points): 56 s (bands at 1 k-point) and 68 s (bands at 3 k-points) on 16 vCPUs (AMD EPYC).", "Our DFT code, r²SCAN DFPT permittivity and Born charges with their ground state (8 atoms, 32 k-points): 7.5 min on 4 vCPUs (Intel Xeon 6975P-C).", "Our DFT code, r²SCAN DFPT Γ-point phonons with their ground state (8 atoms, 32 k-points): 12 min on 4 vCPUs (Intel Xeon 6975P-C).", "pydefect, finite-size charge corrections, 34 runs: 2 to 4 s each on 4 vCPUs, summing to 81 s.", "Our DFT code, HSE06 single point of the perfect supercell for the step to the valence-band top (48 atoms, 1 k-point): 18 s on 16 vCPUs (Intel Xeon).", "Our DFT code, HSE06 single point with band edges for the step to the valence-band top (8 atoms, 100 k-points): 40 s on 16 vCPUs (Intel Xeon).", "Its runs, timed or not, include those on the perfect crystal, and the semilocal search for the defect's structures."]}}